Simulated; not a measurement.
{"material": "amorphous SiO₂/largely crystalline HfO₂ with an oxide layer of 75% Al and 25% Ca", "family": "dipole layers between amorphous silica and largely crystalline hafnia", "design": {"dopant": "Ca", "codopant": "Al", "share": 75}, "added_cations_1e14_per_cm2": {"Al": 5.44, "Ca": 1.81}, "method": "Learned potentials made this structure. NEP89 quenched the two films, and PET-MAD relaxed them, and then, with every mass set to 25 u, melted the middle of the stack at 5000 K, held it at 3200 K for 4.5 ps, cooled it to 1400 K in 9 ps and then to 100 K, and relaxed it. r²SCAN at 500 eV (PAW, Γ point, dipole correction) then relaxed it for up to 12 steps, towards 0.12 eV/Å. Atoms tagged 0 stayed where the potentials put them, and those tagged 2 moved as one body. The undoped stacks' and crystalline oxides' values were calculated beforehand in the DFT code, with the same PAW files. A threshold shift is the vacuum step of a blank, which is the same stack with a layer of HfO₂, less this stack's.", "check_against_measurements": "This method missed its check: for six elements, differences between mean shifts were 0.32 V off, where 0.25 was allowed and predicting no change gives 0.44. That supports a large change's direction, and not its size. The other quantities are unchecked. Measured with Al alone, in other stacks: +40 mV for each 10¹⁴/cm² (Suarez-Segovia et al., IEEE Electron Device Letters), and +0.12 V for 0.56 nm of its oxide (Zheng et al., IEEE Transactions on Electron Devices, 2022). No measured shift was compared for Ca.", "limits": "There is no silicon channel, gate metal or fixed charge, and the layer was put at the interface by hand. The potentials have no explicit long-range electrostatics. PET-MAD's energies favour large dipoles more than r²SCAN's do, so it probably exaggerates differences between layers. The slab's free faces can set its gap. The melt's height is fixed by an assumed volume for each oxide, which the added thickness mostly repeats.", "note": "This is one small glass. Its step scatters from glass to glass by 0.6 to 1.2 V, depending on the layer, so only the mean of many is a prediction. A state's shares are as the DFT code divides it among the atoms, and another division would give other shares.", "zero_of_the_shifts": "The blank only adds HfO₂ to HfO₂, which should shift nothing, yet its vacuum step lies 0.26 ± 0.05 V from that of the stack with no layer, for an unknown cause. So the zero of these shifts is unsure by about that much, and those from the blank were mostly more negative than the measured ones. This layer's mean shift is negative from the blank and positive from the stack with no layer, so the calculation doesn't show which way it moves a threshold.", "threshold_shift_of_all_cells_V": {"mean": -0.211, "standard_error": 0.076, "cells": 126, "mean_from_the_stack_with_no_layer": 0.06}, "r2SCAN": {"vacuum_step_hafnia_less_silica_eV": 0.172, "slab_gap_eV": 3.837, "highest_filled_state_shares": {"Si": 0.0, "O": 0.96, "Hf": 0.04, "Al": 0.0, "Ca": 0.0}, "lowest_empty_state_shares": {"Si": 0.28, "O": 0.67, "Hf": 0.01, "Al": 0.01, "Ca": 0.03}, "threshold_shift_V": -2.005, "largest_force_left_eV_per_angstrom": 0.079, "dopants": {"Al": {"effective_coordination_number": 4.41, "oxygen_bond_angstrom": 1.817, "share_of_its_oxygens_on_Si": 0.5, "share_of_its_oxygens_on_Hf": 0.55}, "Ca": {"effective_coordination_number": 5.2, "oxygen_bond_angstrom": 2.382, "share_of_its_oxygens_on_Si": 0.58, "share_of_its_oxygens_on_Hf": 0.42}}, "Si_O_Si_bridges": 39, "oxygens_on_one_Si": 18, "O_O_bonds": 0}, "structure_from_the_learned_potentials": {"cell_angstrom": [10.5, 10.5, 29.0], "elements": "Si O O O O Si O Si O O O O O O O O Si O O O O Si Si O Si Si Si Si O O O O O O O O O Si O O O Si Si O O O Si O Si Si Si Si O O Si O O O O O O O Si Si O O Si Si O Si O O Hf O O O Hf O O Hf O Hf Hf Hf O O O Hf Hf Hf O O O O O O O O O O O Hf O Hf Hf O O O Hf Hf O Hf O Hf O O O O O Hf Hf O O O O O Hf O O O O Hf Hf O Hf O O O O O O O Hf Hf Al O Al O Ca Al O O O Ca O Al O O O Al O Al O", "tags": "1111100110011010000000000111011101111111110010011001101101101011000000012121111111212112121212121221222211211111112122222122211122122111222212221111111111111111111", "positions_angstrom": [[1.814, 9.116, 11.249], [5.785, 3.862, 13.872], [8.562, 9.711, 12.728], [2.644, 7.868, 10.563], [4.369, 0.526, 10.491], [8.188, 0.898, 7.026], [1.486, 5.811, 5.377], [4.99, 1.817, 11.318], [2.658, 5.995, 12.38], [5.612, 6.841, 7.374], [10.018, 4.666, 8.637], [5.364, 3.242, 10.511], [9.029, 5.577, 15.35], [2.063, 1.444, 7.997], [8.921, 9.212, 10.314], [3.98, 1.221, 6.049], [5.26, 0.381, 6.619], [0.76, 6.857, 7.693], [5.217, 0.581, 8.22], [10.128, 4.132, 6.13], [8.543, 2.496, 7.353], [6.962, 6.324, 8.172], [1.515, 7.2, 6.286], [6.756, 0.891, 6.214], [4.861, 9.972, 9.328], [2.692, 6.298, 10.792], [0.003, 1.594, 11.496], [9.052, 4.105, 16.118], [9.312, 0.175, 6.052], [3.75, 2.323, 12.252], [5.632, 4.983, 16.697], [3.94, 5.538, 10.094], [3.102, 7.544, 6.5], [0.403, 8.403, 11.699], [10.395, 3.21, 15.646], [2.56, 9.517, 12.599], [6.246, 9.345, 9.938], [2.337, 2.508, 12.957], [1.713, 10.228, 10.053], [10.481, 1.565, 9.823], [6.518, 5.431, 9.475], [6.449, 5.236, 13.362], [1.259, 4.335, 6.091], [4.125, 8.691, 8.635], [1.351, 5.629, 10.068], [7.865, 5.227, 7.307], [2.407, 1.551, 6.367], [8.753, 7.099, 12.015], [1.707, 5.44, 13.543], [0.943, 5.465, 8.514], [9.067, 4.085, 7.386], [7.71, 9.167, 9.291], [9.266, 4.662, 17.598], [0.387, 9.993, 7.916], [9.297, 8.581, 11.734], [1.119, 2.762, 11.862], [1.448, 0.438, 5.671], [0.412, 0.363, 12.389], [5.711, 5.561, 11.954], [7.754, 7.709, 8.605], [9.01, 2.138, 11.869], [8.077, 10.421, 8.371], [5.372, 4.88, 10.52], [5.855, 6.487, 16.19], [0.643, 8.482, 5.734], [5.111, 9.277, 6.295], [0.287, 9.986, 6.293], [4.492, 8.036, 7.178], [2.027, 2.975, 5.633], [0.948, 0.635, 8.918], [1.867, 4.512, 7.594], [2.194, 3.896, 13.832], [8.375, 9.744, 22.084], [7.769, 3.099, 16.052], [4.494, 9.738, 23.57], [5.712, 1.265, 15.863], [9.222, 0.967, 19.382], [7.112, 7.127, 17.057], [0.088, 0.023, 14.982], [2.492, 7.639, 16.22], [2.388, 9.308, 15.252], [7.392, 7.829, 19.335], [0.54, 0.983, 23.181], [1.903, 1.367, 19.037], [7.26, 0.996, 21.801], [0.676, 5.8, 19.511], [1.62, 1.765, 16.951], [5.791, 0.99, 23.195], [9.033, 7.469, 16.427], [3.132, 6.228, 22.09], [5.771, 9.192, 18.993], [1.685, 9.73, 23.609], [3.483, 9.796, 20.058], [4.494, 6.232, 23.572], [0.543, 7.413, 16.954], [1.686, 6.228, 23.609], [9.381, 1.158, 17.313], [6.939, 6.244, 23.623], [1.689, 2.729, 23.608], [2.538, 8.089, 18.221], [4.544, 4.488, 21.607], [0.542, 7.981, 23.186], [4.54, 0.986, 21.609], [0.541, 4.481, 23.184], [2.001, 3.78, 16.132], [3.872, 1.079, 18.252], [4.497, 2.74, 23.564], [4.496, 7.353, 16.361], [5.678, 3.291, 15.701], [0.623, 7.812, 19.001], [9.227, 8.022, 18.385], [5.225, 0.516, 19.506], [2.292, 4.67, 17.754], [9.538, 4.438, 19.526], [9.787, 0.995, 21.597], [3.175, 6.171, 20.022], [9.791, 7.989, 21.602], [4.544, 7.98, 21.612], [9.744, 9.744, 23.555], [5.791, 4.49, 23.197], [8.377, 6.244, 22.09], [1.997, 5.932, 15.074], [7.262, 7.992, 21.804], [6.94, 2.742, 23.617], [6.937, 9.742, 23.614], [8.274, 9.747, 20.018], [4.206, 7.853, 19.505], [8.213, 9.401, 16.097], [2.013, 0.981, 21.793], [9.746, 6.239, 23.563], [8.408, 2.772, 19.988], [8.375, 2.745, 22.086], [3.13, 9.732, 22.092], [0.576, 10.289, 19.201], [7.521, 0.805, 16.496], [8.403, 6.118, 19.99], [9.789, 4.492, 21.601], [2.018, 7.979, 21.8], [7.262, 4.497, 21.806], [2.014, 4.48, 21.795], [6.954, 1.027, 18.447], [9.748, 2.74, 23.557], [5.793, 7.988, 23.199], [3.13, 2.732, 22.086], [0.105, 1.407, 16.092], [6.287, 6.388, 14.552], [1.526, 10.265, 13.825], [6.295, 1.312, 12.101], [3.557, 0.717, 16.007], [7.878, 1.009, 12.715], [9.465, 7.922, 14.469], [3.726, 3.021, 15.843], [8.022, 4.992, 13.064], [9.455, 4.635, 11.298], [0.171, 5.506, 13.096], [9.027, 9.745, 14.499], [2.813, 2.991, 19.951], [5.79, 6.726, 19.386], [0.299, 2.586, 19.265], [2.279, 4.723, 19.535], [8.129, 0.88, 14.455], [9.152, 6.326, 13.622], [2.176, 1.41, 14.129]]}, "structure_after_r2SCAN": {"cell_angstrom": [10.5, 10.5, 29.0], "elements": "Si O O O O Si O Si O O O O O O O O Si O O O O Si Si O Si Si Si Si O O O O O O O O O Si O O O Si Si O O O Si O Si Si Si Si O O Si O O O O O O O Si Si O O Si Si O Si O O Hf O O O Hf O O Hf O Hf Hf Hf O O O Hf Hf Hf O O O O O O O O O O O Hf O Hf Hf O O O Hf Hf O Hf O Hf O O O O O Hf Hf O O O O O Hf O O O O Hf Hf O Hf O O O O O O O Hf Hf Al O Al O Ca Al O O O Ca O Al O O O Al O Al O", "tags": "1111100110011010000000000111011101111111110010011001101101101011000000012121111111212112121212121221222211211111112122222122211122122111222212221111111111111111111", "positions_angstrom": [[1.797, 9.112, 11.249], [5.719, 3.875, 13.878], [8.54, 9.722, 12.701], [2.655, 7.872, 10.574], [4.359, 0.528, 10.483], [8.188, 0.898, 7.026], [1.486, 5.811, 5.377], [4.964, 1.835, 11.305], [2.628, 5.987, 12.385], [5.612, 6.841, 7.374], [10.018, 4.666, 8.637], [5.352, 3.249, 10.483], [8.993, 5.58, 15.334], [2.063, 1.444, 7.997], [8.927, 9.206, 10.305], [3.98, 1.221, 6.049], [5.26, 0.381, 6.619], [0.76, 6.857, 7.693], [5.217, 0.581, 8.22], [10.128, 4.132, 6.13], [8.543, 2.496, 7.353], [6.962, 6.324, 8.172], [1.515, 7.2, 6.286], [6.756, 0.891, 6.214], [4.861, 9.972, 9.328], [2.687, 6.301, 10.804], [-0.013, 1.579, 11.489], [9.011, 4.098, 16.088], [9.312, 0.175, 6.052], [3.706, 2.363, 12.202], [5.597, 5.016, 16.685], [3.929, 5.54, 10.095], [3.102, 7.544, 6.5], [0.388, 8.38, 11.669], [10.344, 3.186, 15.63], [2.53, 9.517, 12.601], [6.247, 9.347, 9.929], [2.312, 2.526, 12.956], [1.719, 10.216, 10.036], [10.478, 1.561, 9.815], [6.504, 5.432, 9.461], [6.419, 5.229, 13.361], [1.259, 4.335, 6.091], [4.125, 8.691, 8.635], [1.359, 5.635, 10.058], [7.865, 5.227, 7.307], [2.407, 1.551, 6.367], [8.72, 7.099, 12.008], [1.668, 5.443, 13.553], [0.943, 5.465, 8.514], [9.067, 4.085, 7.386], [7.713, 9.166, 9.293], [9.223, 4.626, 17.576], [0.387, 9.993, 7.916], [9.282, 8.573, 11.734], [1.079, 2.766, 11.864], [1.448, 0.438, 5.671], [0.401, 0.345, 12.366], [5.702, 5.561, 11.941], [7.754, 7.709, 8.605], [8.991, 2.121, 11.848], [8.077, 10.421, 8.371], [5.364, 4.886, 10.514], [5.79, 6.515, 16.149], [0.643, 8.482, 5.734], [5.111, 9.277, 6.295], [0.287, 9.986, 6.293], [4.492, 8.036, 7.178], [2.027, 2.975, 5.633], [0.948, 0.635, 8.918], [1.867, 4.512, 7.594], [2.154, 3.902, 13.835], [8.189, 9.84, 22.075], [7.718, 3.108, 16.001], [4.308, 9.833, 23.561], [5.654, 1.284, 15.854], [9.084, 1.079, 19.369], [7.021, 7.186, 17.015], [0.05, 0.042, 14.961], [2.422, 7.676, 16.19], [2.352, 9.35, 15.245], [7.262, 7.944, 19.301], [0.354, 1.078, 23.172], [1.867, 1.276, 19.143], [7.074, 1.091, 21.792], [0.535, 5.841, 19.506], [1.571, 1.75, 16.987], [5.606, 1.086, 23.185], [8.956, 7.497, 16.408], [2.946, 6.324, 22.081], [5.619, 9.316, 19.032], [1.5, 9.826, 23.599], [3.251, 9.968, 20.024], [4.309, 6.327, 23.562], [0.458, 7.541, 16.914], [1.501, 6.323, 23.6], [9.314, 1.147, 17.292], [6.754, 6.339, 23.613], [1.504, 2.824, 23.598], [2.487, 8.159, 18.157], [4.359, 4.583, 21.597], [0.357, 8.076, 23.176], [4.355, 1.081, 21.6], [0.356, 4.576, 23.175], [1.928, 3.766, 16.173], [3.858, 1.215, 18.28], [4.312, 2.835, 23.554], [4.419, 7.364, 16.243], [5.611, 3.319, 15.717], [0.524, 8.01, 18.946], [9.103, 8.038, 18.363], [5.184, 0.653, 19.532], [2.195, 4.734, 17.742], [9.364, 4.614, 19.533], [9.602, 1.09, 21.588], [3.019, 6.274, 20.011], [9.606, 8.084, 21.592], [4.359, 8.075, 21.603], [9.559, 9.839, 23.546], [5.605, 4.586, 23.187], [8.192, 6.339, 22.081], [1.918, 5.962, 15.07], [7.077, 8.087, 21.795], [6.754, 2.837, 23.607], [6.751, 9.837, 23.604], [8.122, 9.821, 20.006], [4.062, 7.953, 19.51], [8.155, 9.418, 16.057], [1.828, 1.076, 21.784], [9.56, 6.334, 23.554], [8.292, 2.879, 19.972], [8.19, 2.84, 22.076], [2.945, 9.827, 22.082], [0.497, 10.113, 19.18], [7.464, 0.828, 16.46], [8.213, 6.196, 19.966], [9.603, 4.588, 21.591], [1.832, 8.074, 21.791], [7.076, 4.593, 21.796], [1.828, 4.575, 21.786], [6.902, 1.106, 18.424], [9.562, 2.836, 23.548], [5.607, 8.083, 23.19], [2.944, 2.827, 22.077], [0.07, 1.392, 16.118], [6.272, 6.4, 14.522], [1.51, 10.276, 13.835], [6.268, 1.337, 12.088], [3.517, 0.743, 16.053], [7.846, 1.007, 12.698], [9.414, 7.936, 14.436], [3.664, 3.048, 15.858], [7.991, 4.972, 13.058], [9.455, 4.536, 11.372], [0.136, 5.504, 13.086], [8.989, 9.758, 14.481], [2.633, 3.057, 19.938], [5.637, 6.85, 19.317], [0.2, 2.383, 19.305], [2.135, 4.81, 19.52], [8.086, 0.888, 14.427], [9.113, 6.331, 13.614], [2.169, 1.416, 14.107]]}, "run_times": ["melt and quench of 2 cells with the learned potential PET-MAD, 64 runs (163 atoms): 1,989 to 5,285 s each on 4 vCPUs (AMD EPYC, Intel Xeon).", "r²SCAN relaxation, 127 runs (163 atoms): 100 to 832 s each on 16 vCPUs (AMD EPYC, Intel Xeon).", "HSE06 single point, 4 runs (163 atoms): 403 to 799 s each on 16 vCPUs (AMD EPYC, Intel Xeon)."]}